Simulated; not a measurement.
{"formula": "CrNb2Te4", "space_group": "C2/m", "property": "orbital make-up of the electronic states", "method": {"name": "r²SCAN, with Löwdin's projections of the states", "program": "our DFT code", "known_error": "In our tests on 61 crystals, our DFT code and VASP agreed within 0.05 eV on a centre and 1 point on a share nine times in ten, but another choice of orbitals often changes a share by 10 to 60% of itself, and typically moves a centre by 0.1 eV, or by 0.3 for an early metal's d and 0.7 for a metal's p."}, "notes": ["Our DFT code projects the states on free atoms' orbitals, made orthogonal by Löwdin's method, and our own script averages over energy, so counts and shares are approximate.", "A shell's centre is the mean energy of the middle 80% of its filled states, over all its element's atoms, and its marks are the means around their 10% and 90% points. Its count includes its share of the bonds, so a formally empty shell has one too.", "Energies are from the Fermi level, and states are counted down to −17 eV. A shell may have gaps between its marks, so its centre is a mean and needn't be a level. Weight in a distant band can pull a mark far out, and the centre too.", "Densities of states are of both spins, and are converged to about 5%, except beside narrow peaks and in dips. Those at the Fermi level are averaged over about 0.1 eV, so beside a steep edge they take in its tail.", "The rest of the states lies in shells that aren't named, such as most elements' outer s, or in no orbital, as between the atoms. Most metals' empty p shells aren't projected on, so their neighbours' counts and shares take in part of that weight.", "These states are calculated without spin–orbit coupling, which would split Te 5p.", "The remaining notes are on the crystal's structure and ground state.", "r²SCAN can give a metal moments that are too large, or that the real one lacks, and can choose the wrong order."], "structure": {"cell": {"a": 14.862, "b": 3.741, "c": 6.822, "beta": 115.45}, "sites": [["Cr", "2a", 0, 0, 0], ["Nb", "4i", 0.2558, 0, 0.3279], ["Te", "4i", 0.1007, 0, 0.4479], ["Te", "4i", 0.36, 0, 0.0205]], "relaxed_in": "r²SCAN", "starting_structure": "a calculated one from the Alexandria database"}, "values": {"filled_shells": {"Cr 3d": {"electrons_per_atom": 4.9, "centre_eV": -2.1, "lower_mark_eV": -4.1, "upper_mark_eV": -0.7}, "Nb 4d": {"electrons_per_atom": 4.4, "centre_eV": -2.21, "lower_mark_eV": -6.4, "upper_mark_eV": -0.4}, "Te 5s": {"electrons_per_atom": 1.7, "centre_eV": -11.68, "lower_mark_eV": -12.5, "upper_mark_eV": -8.7}, "Te 5p": {"electrons_per_atom": 4.3, "centre_eV": -3.4, "lower_mark_eV": -5.3, "upper_mark_eV": -1.4}}, "states_at_the_fermi_level_per_eV_per_atom": 0.3, "mean_states_per_eV_per_atom_in_ranges_from_the_fermi_level": {"−1.5 to 0 eV": 0.66, "−0.3 to 0 eV": 0.61, "0 to 0.3 eV": 0.25, "0 to 1.5 eV": 0.39}, "shares_at_the_fermi_level_percent": {"Nb 4d": 61, "Te 5p": 25, "Cr 3d": 10, "Te 5s": 2, "the rest": 2}, "states_at_the_fermi_level_per_eV_per_atom_of_its_element": {"Cr 3d": 0.21, "Nb 4d": 0.64, "Te 5s": 0.008, "Te 5p": 0.13}}, "ground_state": {"method": "r²SCAN", "program": "our DFT code", "energy_above_hull_meV_per_atom": 15, "magnetic_order": "antiferromagnetic"}, "notes_on_the_results": {"notes": ["Within 1.5 eV of the Fermi level the density of states, per eV and atom and averaged over about 0.1 eV, is highest (0.96) at the lower end of that range. Within 1.5 eV of the Fermi level it is lowest (0.23) at +0.10 eV."]}, "run_times": {"this_property": ["Our DFT code, r²SCAN single point with density of states (14 atoms, 10×10×10 k-mesh, 18×18×18 k-mesh for the density of states, spin-polarised): 7.8 min on 16 vCPUs (AMD EPYC)."]}}